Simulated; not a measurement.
{"formula": "LaTiIr2Zn", "space_group": "I-4m2", "property": "relaxed structure and formation energy", "method": {"name": "r²SCAN", "program": "our DFT code", "known_error": "On alloys and other crystals with few anions or none in our tests, it missed measured formation enthalpies by 0.05 eV per atom and volumes by 1.5% on average. Its competing phases and elements may have used any of our builds. Put on one zero, their energies agreed within 0.13 meV per atom in nine of ten, but about one magnetic run in fifty ended in another state."}, "notes": ["A learned potential took the relaxation's first steps, and DFT finished it. No distortion of lower symmetry was looked for, except any that an order of spins or orbitals brings, so the crystal may be unstable against one.", "The values with spin–orbit coupling rest on a further run, with no atom moved. All the others leave it out. In our tests on six compounds, our DFT code and VASP differed by 0.01 eV per atom on average in the coupling's effect on the formation energy.", "The hull is built from a list of measured and predicted phases of these elements, in the same method. Most of those were relaxed by a learned potential and then loosely by DFT, which in a few left the potential's cell as it was.", "In our tests the cohesive energies of 22 transition metals missed by 0.4 eV per atom on average, and a compound carries its elements' errors in proportion.", "The states at the Fermi level are averaged over about 0.1 eV.", "Our list of phases has no other structure of this formula, so none was compared."], "values": {"formation_energy_eV_per_atom": -0.732, "energy_above_hull_meV_per_atom": 60, "cohesive_energy_eV_per_atom": 5.6, "band_gap_eV": 0.0, "states_at_fermi_level_per_eV_per_atom": 0.48, "unenhanced_sommerfeld_coefficient_mJ_per_K2_per_mol_of_atoms": 1.13, "density_g_per_cm3": 11.01, "volume_Å3_per_atom": 19.2, "magnetic_order": "none", "formation_energy_with_spin_orbit_eV_per_atom": -0.72, "band_gap_with_spin_orbit_eV": 0.0, "states_at_fermi_level_with_spin_orbit_per_eV_per_atom": 0.52, "dimensions_of_bonding": 3, "is_polar": false, "nearest_neighbours_Å": {"Ir–Zn": 2.57, "Ti–Ir": 2.57, "La–Ir": 3.18}, "neighbours": {"La": "8 Ir at 3.18 Å, 4 Ti at 3.52 Å and 4 Zn at 3.52 Å", "Ti": "4 Ir at 2.57 Å, 4 Zn at 2.89 Å and 4 La at 3.52 Å [distorted cuboctahedron]", "Ir": "2 Ti at 2.57 Å, 2 Zn at 2.57 Å, 1 Ir at 2.62 Å and 4 La at 3.18 Å", "Zn": "4 Ir at 2.57 Å, 4 Ti at 2.89 Å and 4 La at 3.52 Å [distorted cuboctahedron]"}, "lowest_mixture_of_other_formulas": [{"formula": "LaIrZn", "space_group": "Pnma", "share_of_atoms": 0.6, "formation_energy_eV_per_atom": -0.681, "structure_is_by_analogy": true}, {"formula": "TiIr", "space_group": "Cmmm", "share_of_atoms": 0.4, "formation_energy_eV_per_atom": -0.957, "structure_is_from": "OQMD"}], "energy_above_that_mixture_meV_per_atom": 60}, "structure": {"cell": {"a": 4.093, "c": 11.46}, "sites": [["La", "2a", 0, 0, 0], ["Ti", "2c", 0, 0.5, 0.25], ["Ir", "4e", 0, 0, 0.3856], ["Zn", "2d", 0, 0.5, 0.75]], "relaxed_in": "r²SCAN", "before_relaxation": {"source": "a calculated one from the Alexandria database", "space_group": "I-4m2", "cell": {"a": 4.115, "c": 11.531}, "sites": [["La", "2a", 0, 0, 0], ["Ti", "2c", 0, 0.5, 0.25], ["Ir", "4e", 0, 0, 0.3861], ["Zn", "2d", 0, 0.5, 0.75]]}}, "notes_on_the_results": {"notes": ["The formation energy is relative to double hcp La, ω-Ti (lower in r²SCAN than its usual form), fcc Ir and hcp Zn.", "No lower state came from starting with parallel or opposed spins."]}, "run_times": {"relaxation_and_ground_state": ["The learned potential PET-MAD, first guess at the structure, which DFT may not use (5 atoms): 12 s on 4 vCPUs (AMD EPYC).", "Our DFT code, r²SCAN single point, 10 runs: from 7 s (5 atoms, 400 k-points, light settings) to 31 s (10 atoms, 200 k-points, spin-polarised, light settings) on 4 vCPUs (AMD EPYC), summing to 2.3 min.", "Our DFT code, r²SCAN single point (10 atoms, 288 k-points, spin-polarised, light settings): 22 s on 16 vCPUs (AMD EPYC).", "Our DFT code, r²SCAN relaxation (5 atoms, 400 k-points, 5 steps): 14 s on 4 vCPUs (AMD EPYC).", "Our DFT code, r²SCAN single point with band energies (5 atoms, 512 k-points, bands at 187 k-points): 22 s on 4 vCPUs (AMD EPYC).", "Our DFT code, r²SCAN single point with density of states (5 atoms, 243 k-points, 1,944-point k-mesh for the density of states): 13 s on 4 vCPUs (AMD EPYC).", "Our DFT code, r²SCAN+SOC single point with density of states (5 atoms, 243 k-points, 1,944-point k-mesh for the density of states): 17 s on 16 vCPUs (AMD EPYC).", "Together these used 24 vCPU-minutes."]}}